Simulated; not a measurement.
{"formula": "MgCd4S5", "space_group": "I-4", "property": "point defect", "of": {"defect": "In on Cd's site"}, "method": {"name": "DD-RSH-CAM supercell at one k-point, with the atoms held where r²SCAN+rVV10 left them after a search in PBEsol, and corrected for its size", "program": "VASP 6.6.1, with our DFT code for the band gap and the permittivities, and pydefect 0.10.1 for the correction", "known_error": "Seventeen donors' levels were 0.19 eV from measured ones on average, but the six deeper than 0.1 eV were 0.4 off and the worst 1.7."}, "notes": ["Charges from +1 to −1 were calculated, in a supercell of 50 atoms whose images lie 10.9 Å apart. There, at one mean-value k-point, away from Γ, VASP relaxed nine defect structures with PBEsol, and then, with r²SCAN+rVV10, the best at each charge that the defect held. A relaxation stops, often at its first step in the second functional, once it is predicted to gain under 4 meV more in the first or 8 meV in the second, and that gain is counted. One that runs out of steps may have up to 50 meV left. The size correction (after Kumagai and Oba) uses a static permittivity of 8.2.", "Only the nearest neighbours are listed, so longer bonds may be left out.", "A shallow level's depth isn't the hybrid's own, since the model takes its mass and permittivity from the study in r²SCAN.", "The remaining notes are on the crystal's structure and ground state.", "The gap in r²SCAN+rVV10 is typically 20 to 30% too narrow, by our tests."], "structure": {"cell": {"a": 9.181, "c": 5.81}, "sites": [["Mg", "2a", 0, 0, 0], ["Cd", "8g", 0.1005, 0.2981, 0.5008], ["S", "2c", 0, 0.5, 0.25], ["S", "8g", 0.0966, 0.8053, 0.7585]], "relaxed_in": "r²SCAN+rVV10", "starting_structure": "a calculated one, made by putting other elements into a structure from the Materials Project or the Crystallography Open Database and relaxing it with the learned potential PET-OMat"}, "values": {"host_band_gap_eV": 3.26, "stable_charges": [1, 0], "transition_levels": [{"charges": "+1/0", "above_valence_band_eV": 3.22, "below_conduction_band_eV": 0.04, "kind": "shallow donor"}]}, "ground_state": {"method": "r²SCAN+rVV10", "program": "our DFT code", "energy_above_hull_meV_per_atom": 14, "magnetic_order": "none"}, "notes_on_the_results": {"notes": ["VASP then ran DD-RSH-CAM on three of the defect's structures and on the perfect cell, with the atoms held. Those are the states that were stable in r²SCAN or might become so, and the hybrid hasn't tested any other charge. The valence-band top is the perfect cell's highest level, moved by r²SCAN's step from its k-point to the true top, and the gap of 3.3 eV is DD-RSH-CAM's by our DFT code. DD-RSH-CAM's share of exact exchange falls from 100% at short range to 20% at long range, which is the inverse of the crystal's electronic permittivity, and is half way between at 0.4 Å.", "As the Fermi level rises through the gap, the defect's charge goes from +1 to 0. (+1/0) is shallow: no deeper state of its electron was found, and a hydrogen-like model with a calculated band mass of 0.2 free-electron masses binds it by roughly 0.04 eV. No negative state was found to be stable in the gap (though the crossing (+1/−1) lies only 0.34 eV inside the conduction band).", "Counting from the valence-band top, the study from r²SCAN+rVV10's energies, in HSE06's gap of 2.6 eV, has (+1/0) shallow, about 0.04 eV from the conduction-band bottom by a hydrogen-like model.", "At a charge of +1, it has 4 S at 2.46 Å, where Cd had 4 S at 2.53 Å."]}, "run_times": {"this_property": ["Our DFT code, r²SCAN DFPT permittivity and Born charges with their ground state (10 atoms, 81 k-points, further k-points of its own for the field's response): 35 s on 16 vCPUs (AMD EPYC).", "Our DFT code, RPA@r²SCAN dielectric matrix at one q-point with its ground state (10 atoms, 3 k-points, 1,021 empty bands, 150 eV screening cutoff): 25 s on 16 vCPUs (AMD EPYC).", "Our DFT code, DD-RSH-CAM single point (10 atoms, 45 k-points): 57 s on 16 vCPUs (AMD EPYC).", "Our DFT code, r²SCAN single point, 2 runs (10 atoms): 8 s (45 k-points) and 16 s (160 k-points) on 4 vCPUs (AMD EPYC).", "Our DFT code, r²SCAN single point with band energies, 2 runs (10 atoms, 45 k-points): 8 s (bands at 3 k-points) and 15 s (bands at 42 k-points) on 4 vCPUs (AMD EPYC).", "Our DFT code, HSE06 single point (10 atoms, 45 k-points): 36 s on 16 vCPUs (AMD EPYC).", "Our DFT code, r²SCAN single point with band energies (10 atoms, 5×5×5 k-mesh, bands at 4 k-points): 12 s on 4 vCPUs (AMD EPYC).", "Our DFT code, r²SCAN DFPT Γ-point phonons, permittivity and Born charges with their ground state (10 atoms, 81 k-points, further k-points of its own for the field's response): 50 s on 16 vCPUs (AMD EPYC).", "pydefect, finite-size charge corrections, 16 runs: 2 to 4 s each on 4 vCPUs, summing to 42 s.", "Its runs, timed or not, include those on the perfect crystal, and the semilocal search for the defect's structures."]}}